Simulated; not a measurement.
{"title": "First ligand exchange, on hydroxylated α-Al₂O₃(0001), with 15.3 bridging OH per nm²: As(NMe₂)₃ binds at O–H and loses NMe₂ as HNMe₂", "sort": "first ligand exchange", "process": "Steps of this sort occur in a precursor's half-cycle of atomic layer deposition. These molecules and this surface are one of many combinations that were calculated for comparison, and need not be a working process.", "equation": "O–H* + As(NMe₂)₃ → O–As(NMe₂)₂* + HNMe₂", "notation": "A star marks what is bound to the surface. NMe₂ is dimethylamido.", "surface": "hydroxylated α-Al₂O₃(0001), with 15.3 bridging OH per nm²", "molecules": ["As(NMe₂)₃, tris(dimethylamino)arsine", "HNMe₂, dimethylamine"], "series": [{"series": "on several surfaces: As(NMe₂)₃ binds at X–H and loses NMe₂ as HNMe₂", "what_changes": "the surface", "here": "hydroxylated α-Al₂O₃(0001), with 15.3 bridging OH per nm²"}, {"series": "on hydroxylated α-Al₂O₃(0001), with 15.3 bridging OH per nm²: M(NMe₂)₃ binds at O–H and loses NMe₂ as HNMe₂", "what_changes": "the central atom M", "here": "As"}, {"series": "on hydroxylated α-Al₂O₃(0001), with 15.3 bridging OH per nm²: AsL₃ binds at O–H and loses L as HL", "what_changes": "the ligand L", "here": "NMe₂"}], "method": {"slab": "The slab was cut from the bulk crystal, with 4 Al–O₃–Al layers, of which the lowest is held. Each outer Al was replaced by three H. Its back is bare and relaxed. The cell has r²SCAN+rVV10's own lattice constants. For this record DFT relaxed all but the 35 held atoms of the slab's 154 (Al₄₉H₂₁O₈₄), in a periodic cell of 12.58 by 12.58 Å at 120° (1.37 nm²) that is 27.5 Å high. Any DFT that went into making the slab beforehand, as for its lattice constants, was done in our DFT code, another plane-wave PAW code.", "dft": "Plane-wave PAW DFT in VASP 6.6.1, with a cutoff of 500 eV, the Γ point alone, Gaussian smearing of 0.01 eV and a dipole correction. Each gas is one molecule in a box, at the same cutoff. The PAW datasets are VASP's Al, As_d, C_GW_new, H_GW, N_GW_new and O_GW_new, whose projectors are applied in real space on slabs. Structures were converged on r²SCAN+rVV10's own forces, to 0.03 eV/Å unless a doubt says otherwise, by our optimiser, in which a learned potential only chooses the next point, or for some of this step's minima by a preconditioned L-BFGS on DFT's forces alone. Each energy is then a single point from a fresh start, with its total moment held at a whole number. Where a closed shell on a slab had orbitals that polarise easily, or a narrow gap, a start with opposed moments was tried too, and a triplet if that won, if the gap was narrow or, in r²SCAN+rVV10, if one atom had filled and empty levels close together. A molecule with a small gap was tried at other total moments. Other methods began from r²SCAN+rVV10's moments, and on a slab kept an open shell's total. The lowest state is given, and that search can miss a lower one. The values in HSE06-D3(BJ), rev-vdW-DF2 and RPBE are such single points on r²SCAN+rVV10's structures, and not those methods' own minima or saddles. RPBE has no dispersion term, so can put a state that dispersion binds, as it does a large adsorbed molecule, far too high. Short launches in RPBE start each run, seed its spins, and print the charges of r²SCAN+rVV10's orbitals, which they then hold still. Their energies and forces, of which VASP can warn, aren't used.", "search": "Paths were searched with the potential PET-MAD (PET-MAD-S 1.6, learned from r²SCAN without spin), with D3(BJ) added. From 18 choices of reacting atoms it relaxed 224 poses with the bonds half made, tried to climb from 32 of them to saddles, and drove the bonds from 20 other starts, and found 19 paths, repeats included. The choices were of these sorts: at an OH bonded to two Al, with that group's own hydrogen; at an OH bonded to two Al, with the proton of a neighbour, an OH bonded to two Al. A second learned potential made 177 further searches for saddles and relaxed 200 poses of the adsorbed gas. 4 of the lowest paths were then tried in DFT. The record gives one that runs downhill from the gas if there is one, and otherwise the lowest, preferring those without side reactions. Each saddle has a negative curvature in DFT, and was followed down on both sides. A lower path, or another reaction altogether, may exist. Any barrier between the gas and the path's start wasn't searched for in DFT. For the product, DFT also began from a like step's form, with this step's elements put in and relaxed on a learned potential.", "zero_point_terms": "They are harmonic, from the vibrations of 16 atoms at and around the reacting bonds, with all the others held. Each is for r²SCAN+rVV10's own states, and needn't suit a method whose value is between others. None is given for a value whose free molecule isn't wholly among those atoms. DFT's are from central differences of 0.03 Å, which soften the turning of an X–H, so that a free H₂'s or HF's reads up to about 200i cm⁻¹. "}, "known_errors": ["This sort of step missed our check against measurements. Against 4 measured apparent activation energies, of silanes with silica's OH and of water with Al–CH₃, with zero-point terms added, r²SCAN+rVV10 was off by 0.27 eV on average (31% of their mean size), and too low in 2. On the same structures the error was 0.26 eV (30%) in HSE06-D3(BJ), 0.28 eV (33%) in rev-vdW-DF2, 0.48 eV (56%) in RPBE. Of 5 differences over 0.3 eV between those cases, r²SCAN+rVV10 had the right sign in 3, and was off by 0.45 eV (55%) on average. One reference was measured in supercritical CO₂, and one is our slope through two measured rates. No barrier of a metal precursor, or on a nitride, was checked. As a rough test of energies, one molecule's ligand exchanges in r²SCAN+rVV10 released this share of a whole cycle's measured heat, which includes the film's condensation: 72% for Al₂O₃. These checks, and any counts of repeated searches, are from calculations in our DFT code, another code. On our DFT code's structures for 81 cases, VASP's barriers and energies differed from that code's by a mean 0.016 eV in r²SCAN+rVV10 (1.4% of their mean size), by 0.009 eV or less in HSE06-D3(BJ) and RPBE (under 1%), and by 0.031 eV in rev-vdW-DF2 (3%). In the 38 quickest of 64 cases that were repeated whole, r²SCAN+rVV10's values differed by a median 0.013 eV (1%). But three of those searches ended with another path or site, and had values up to fourfold, or 1.5 eV, apart.", "In 97 random steps of this kind, searched with one potential, a second search with twice the tries found a path more than 0.1 eV lower, or one with no barrier, in 16, where barriers averaged 0.9 eV. Three slower ones hadn't ended, and neither search can find a mechanism that wasn't among its routes.", "In our DFT code, a finer k-mesh moved barriers and reaction energies by under 0.01 eV on average (under 1%), and by 0.17 eV at most.", "Energies are electronic ones, extrapolated to no smearing, with no zero-point, thermal or entropy terms and no spin–orbit coupling. They hold for this slab and coverage, and the slab's size wasn't varied for this case."], "doubts": ["Some of these results are doubtful; see the notes after them."], "reacting_bonds": {"site_and_mechanism": "at an OH bonded to two Al, with that group's own hydrogen", "bonds_to_form": ["H135–N157", "As155–O114"], "bonds_to_break": ["O114–H135"], "bonds_free_to_break_or_stay": ["As155–N157"]}, "outcome": "One saddle was found on the path.", "values": [{"quantity": "barrier", "definition": "The energy of the saddle less that of the adsorbed complex. The path itself starts 0.12 eV above the latter, and no barrier between those two was calculated.", "eV": {"r²SCAN+rVV10": 1.27, "HSE06-D3(BJ)": 1.31, "rev-vdW-DF2": 1.13, "RPBE": 1.69}, "agreement": "The slab's 3 methods with dispersion span 0.18 eV, or 14% of r²SCAN+rVV10's value.", "zero_point_term_to_add_eV": {"r²SCAN+rVV10": 0.02}}, {"quantity": "saddle's energy from the gas", "definition": "The energy of the saddle less that of the reactants apart. It's negative where the saddle lies below the gas's level.", "eV": {"r²SCAN+rVV10": 0.41, "HSE06-D3(BJ)": 0.4, "rev-vdW-DF2": 0.39, "RPBE": 2.09}, "agreement": "The slab's 3 methods with dispersion agree on the sign, and span 0.02 eV, or 5% of r²SCAN+rVV10's value. RPBE, without dispersion, has the same sign as r²SCAN+rVV10."}, {"quantity": "reverse barrier", "definition": "The energy of the saddle less that of the path's end.", "eV": {"r²SCAN+rVV10": 0.02, "HSE06-D3(BJ)": 0.01, "rev-vdW-DF2": 0.02, "RPBE": -0.05}, "agreement": "The slab's 3 methods with dispersion span 0.01 eV.", "zero_point_term_to_add_eV": {"r²SCAN+rVV10": -0.04}}, {"quantity": "largest rise", "definition": "Each method's own largest rise from one state to a later one, between the reactants and the products, among the states that it calculated. In r²SCAN+rVV10 it's from the adsorbed complex to the saddle.", "eV": {"r²SCAN+rVV10": 1.27, "HSE06-D3(BJ)": 1.31, "rev-vdW-DF2": 1.13, "RPBE": 2.14}, "agreement": "The slab's 3 methods with dispersion span 0.18 eV, or 14% of r²SCAN+rVV10's value.", "zero_point_term_to_add_eV": {"r²SCAN+rVV10": 0.02}}, {"quantity": "adsorption energy", "definition": "The energy of the adsorbed complex less that of the reactants apart. It's negative where the gas binds, before it reacts. Places near the reacting sites were searched, and DFT also began from the lowest pose of a separate search over the whole face.", "eV": {"r²SCAN+rVV10": -0.86, "HSE06-D3(BJ)": -0.91, "rev-vdW-DF2": -0.74, "RPBE": 0.4}, "agreement": "The slab's 3 methods with dispersion agree on the sign, and span 0.17 eV, or 20% of r²SCAN+rVV10's value. RPBE, without dispersion, has the opposite sign to r²SCAN+rVV10."}, {"quantity": "reaction energy", "definition": "The energy of the products apart less that of the reactants apart. It's negative where the step releases energy. The surface after was relaxed from this path's end, and may not be in its lowest form.", "eV": {"r²SCAN+rVV10": -0.44, "HSE06-D3(BJ)": -0.6, "rev-vdW-DF2": -0.37, "RPBE": 0.63}, "agreement": "The slab's 3 methods with dispersion agree on the sign, and span 0.23 eV, or 52% of r²SCAN+rVV10's value. RPBE, without dispersion, has the opposite sign to r²SCAN+rVV10."}, {"quantity": "reaction energy to the lowest product found", "definition": "The same equation's energy, to the lowest product found, which DFT relaxed from a form that this or a like step had reached. This case's series take this value. Its route or site, before it relaxed: with the As on a neighbouring O. In it O121 is bonded to As155, Al107 and Al100; As155 is bonded to O121, N175 and N157.", "eV": {"r²SCAN+rVV10": -0.66, "HSE06-D3(BJ)": -0.83, "rev-vdW-DF2": -0.62, "RPBE": 0.33}, "agreement": "The slab's 3 methods with dispersion agree on the sign, and span 0.21 eV, or 32% of r²SCAN+rVV10's value. RPBE, without dispersion, has the opposite sign to r²SCAN+rVV10."}, {"quantity": "reaction energy before anything leaves", "definition": "The energy of the path's end less that of the reactants apart.", "eV": {"r²SCAN+rVV10": 0.39, "HSE06-D3(BJ)": 0.39, "rev-vdW-DF2": 0.37, "RPBE": 2.14}, "agreement": "The slab's 3 methods with dispersion agree on the sign, and span 0.02 eV, or 5% of r²SCAN+rVV10's value. RPBE, without dispersion, has the same sign as r²SCAN+rVV10."}, {"quantity": "desorption energy of what leaves", "definition": "The energy of the products apart less that of the path's end. It includes the surface's relaxation afterwards, and no barrier to it was searched for.", "eV": {"r²SCAN+rVV10": -0.83, "HSE06-D3(BJ)": -0.99, "rev-vdW-DF2": -0.73, "RPBE": -1.51}, "agreement": "The slab's 3 methods with dispersion agree on the sign, and span 0.26 eV, or 31% of r²SCAN+rVV10's value. RPBE, without dispersion, has the same sign as r²SCAN+rVV10.", "zero_point_term_to_add_eV": {"r²SCAN+rVV10": -0.09}}], "notes": ["Where two minima follow each other on the path, the saddle between them wasn't located. They can differ in conformation or in bonding.", "No rate is given, since the barrier or the vibrations that were calculated don't support one.", "HSE06-D3(BJ)'s exact exchange is on VASP's coarser grid (PRECFOCK = Fast). "], "states": {"about": "All of these are r²SCAN+rVV10's, unless a key names another method. An atom's number is its place in the cell, and a bonded neighbour is any atom within about 1.3 times the sum of the covalent radii, which at a saddle can be a mere contact. Energies count from the surface before the step, with any arriving gas far away. An imaginary wavenumber is from DFT's curvature along a direction that the optimiser's model gave, so its size is roughly a lower limit. Stiff vibrations are the harmonic ones above 1300 cm⁻¹, of the atoms around the reacting bonds alone. A slab's gap and edges are those of the whole thin slab at its k-points, surface states and underside included, so they aren't the material's own. Where a molecule has no bound empty level, its LUMO is a state of its box. The dipole is the whole cell's, and is positive where its positive end is on top. Bader's charges are from VASP's smooth valence density, in basins that critic2 found, and in tests lay up to 0.23 e from those of our DFT code (about 6% of Si's, and 10% of H's). ", "in_order": [{"state": "the surface before the step", "is": "a minimum", "lengths_Å": {"O114–H135": 0.96}, "stiff_vibrations_per_cm": [3805], "bonded_neighbours_Å": {"O114": "H135 0.96, Al110 1.83, Al100 1.94", "H135": "O114 0.96"}, "bader_charges_e": {"O114": -1.45, "H135": 0.61}, "gap_eV": {"r²SCAN+rVV10": 4.96, "HSE06-D3(BJ)": 5.6}, "band_edges_from_the_vacuum_eV": {"r²SCAN+rVV10": {"highest_filled": -5.57, "lowest_empty": -0.6}, "HSE06-D3(BJ)": {"highest_filled": -6.36, "lowest_empty": -0.76}}, "dipole_e_Å": 0.85}, {"state": "the arriving gas", "is": "a molecule of AsC₆H₁₈N₃", "lengths_Å": {"As155–N157": 1.86}, "bonded_neighbours_Å": {"As155": "N175 1.86, N157 1.86, N166 1.88", "N157": "C158 1.45, C156 1.45, As155 1.86"}, "bader_charges_e": {"As155": 1.42, "N157": -1.28}, "homo_lumo_gap_eV": {"r²SCAN+rVV10": 4.43, "HSE06-D3(BJ)": 4.86}}, {"state": "the adsorbed complex", "is": "a minimum off the path, the lowest that was found with the gas whole, which may lie at another site", "energy_eV": -0.86, "lengths_Å": {"As155–N157": 1.85, "N166–H134": 2.22, "H173–O128": 2.37}, "bonded_neighbours_Å": {"O128": "H151 0.97, Al109 1.82, Al100 1.92", "H134": "O113 0.97", "As155": "N175 1.85, N157 1.85, N166 1.90", "N157": "C158 1.45, C156 1.45, As155 1.85", "N166": "C165 1.47, C167 1.47, As155 1.90", "H173": "C167 1.10"}, "bader_charges_e": {"O128": -1.52, "H134": 0.64, "As155": 1.42, "N157": -1.28, "N166": -1.2, "H173": 0.07, "sum over the atoms from the gas": 0.01}, "gap_eV": {"r²SCAN+rVV10": 3.97, "HSE06-D3(BJ)": 4.52}, "dipole_e_Å": 0.8}, {"state": "the path's start", "is": "a minimum", "energy_eV": -0.74, "lengths_Å": {"H135–N157": 2.05, "As155–O114": 4.17, "O114–H135": 0.97, "As155–N157": 1.86}}, {"state": "intermediate 1", "is": "a minimum", "energy_eV": -0.69, "lengths_Å": {"H135–N157": 1.96, "As155–O114": 4.03, "O114–H135": 0.97, "As155–N157": 1.87}}, {"state": "the saddle", "is": "a saddle", "energy_eV": 0.41, "lengths_Å": {"H135–N157": 1.08, "As155–O114": 2.59, "O114–H135": 1.64, "As155–N157": 2.07}, "angles_deg": {"O114–H135–N157": 141, "As155–N157–H135": 91, "H135–O114–As155": 63, "N157–As155–O114": 66}, "bonded_neighbours_Å": {"O114": "Al110 1.78, Al100 1.88", "H135": "N157 1.08", "As155": "N175 1.87, N166 1.87, N157 2.07", "N157": "H135 1.08, C156 1.47, C158 1.47, As155 2.07"}, "bader_charges_e": {"O114": -1.53, "H135": 0.59, "As155": 1.51, "N157": -1.24}, "gap_eV": {"r²SCAN+rVV10": 3.66, "HSE06-D3(BJ)": 4.27}, "dipole_e_Å": 1.45}, {"state": "the path's end", "is": "a minimum", "energy_eV": 0.39, "lengths_Å": {"H135–N157": 1.04, "As155–O114": 2.33, "O114–H135": 1.98, "As155–N157": 2.1}, "bonded_neighbours_Å": {"O114": "Al110 1.78, Al100 1.89, As155 2.33", "H135": "N157 1.04", "As155": "N175 1.88, N166 1.91, N157 2.10, O114 2.33", "N157": "H135 1.04, C156 1.47, C158 1.47, As155 2.10"}, "bader_charges_e": {"O114": -1.51, "H135": 0.57, "As155": 1.51, "N157": -1.22}, "gap_eV": {"r²SCAN+rVV10": 3.86, "HSE06-D3(BJ)": 4.41}, "dipole_e_Å": 1.24}, {"state": "the surface after the step", "is": "a minimum", "lengths_Å": {"As155–O114": 1.78}, "bonded_neighbours_Å": {"O114": "As155 1.78, Al110 1.83, Al100 2.04", "As155": "O114 1.78, N175 1.86, N166 1.92"}, "bader_charges_e": {"O114": -1.41, "As155": 1.57}, "gap_eV": {"r²SCAN+rVV10": 4.41, "HSE06-D3(BJ)": 4.97}, "band_edges_from_the_vacuum_eV": {"r²SCAN+rVV10": {"highest_filled": -5.01, "lowest_empty": -0.6}, "HSE06-D3(BJ)": {"highest_filled": -5.67, "lowest_empty": -0.69}}, "dipole_e_Å": 1.01}, {"state": "the leaving gas", "is": "a molecule of C₂H₇N", "lengths_Å": {"H135–N157": 1.01}, "bonded_neighbours_Å": {"H135": "N157 1.01", "N157": "H135 1.01, C158 1.45, C156 1.45"}, "bader_charges_e": {"H135": 0.4, "N157": -1.14}, "homo_lumo_gap_eV": {"r²SCAN+rVV10": 5.13, "HSE06-D3(BJ)": 5.61}}]}, "structures": {"about": "Positions in Å of the reacting groups and the atoms that hold them, with the vacuum along +z. The slab is periodic in its plane, so two bonded atoms may be printed a cell apart. The minima and saddles are r²SCAN+rVV10's.", "the path's start": "Al100 1.80 5.19 11.39; Al110 2.67 7.79 11.72; O114 1.53 6.66 12.58; H135 1.75 6.46 13.50; As155 2.98 6.05 16.44; C156 0.85 7.77 15.51; N157 1.40 6.42 15.52; C158 0.38 5.39 15.68; H159 1.55 8.45 15.02; H160 -0.07 7.75 14.92; H161 0.61 8.15 16.51; H162 -0.22 5.50 16.60; H163 0.84 4.40 15.69; H164 -0.32 5.46 14.83; C165 1.52 6.60 18.78; N166 2.66 7.07 18.01; C167 3.85 7.14 18.84; H168 1.36 7.27 19.63; H169 0.61 6.61 18.17; H170 1.65 5.58 19.18; H171 4.11 6.17 19.32; H172 4.71 7.47 18.25; H173 3.69 7.87 19.64; C174 4.13 8.67 15.91; N175 4.16 7.24 15.63; C176 5.52 6.70 15.54; H177 3.23 8.93 16.48; H178 5.00 8.98 16.50; H179 4.12 9.25 14.98; H180 6.11 6.89 16.45; H181 5.47 5.62 15.38; H182 6.04 7.14 14.68", "the saddle": "Al100 1.79 5.23 11.46; Al110 2.63 7.74 11.77; O114 1.57 6.64 12.67; H135 0.94 7.53 13.90; As155 2.11 5.89 15.09; C156 1.16 8.85 15.58; N157 0.88 7.55 14.97; C158 -0.43 7.05 15.43; H159 1.92 9.36 14.99; H160 0.25 9.45 15.58; H161 1.49 8.73 16.61; H162 -0.40 6.90 16.51; H163 -0.68 6.12 14.91; H164 -1.20 7.78 15.18; C165 0.99 4.46 17.27; N166 1.88 5.55 16.92; C167 2.28 6.35 18.05; H168 0.05 4.82 17.73; H169 0.72 3.90 16.37; H170 1.46 3.77 17.97; H171 2.76 5.72 18.82; H172 3.01 7.10 17.75; H173 1.43 6.86 18.54; C174 4.20 8.01 15.45; N175 3.82 6.63 15.18; C176 4.75 5.65 15.74; H177 4.03 8.35 16.48; H178 5.28 8.09 15.25; H179 3.70 8.68 14.75; H180 4.77 5.64 16.84; H181 4.48 4.65 15.40; H182 5.75 5.87 15.37", "the path's end": "Al100 1.79 5.22 11.46; Al110 2.64 7.74 11.77; O114 1.58 6.64 12.68; H135 0.71 7.91 13.94; As155 1.90 5.99 14.90; C156 1.15 8.99 15.66; N157 0.75 7.75 14.96; C158 -0.57 7.30 15.44; H159 1.96 9.46 15.11; H160 0.29 9.67 15.68; H161 1.44 8.77 16.68; H162 -0.51 7.09 16.51; H163 -0.88 6.42 14.88; H164 -1.29 8.11 15.27; C165 0.69 4.58 17.06; N166 1.64 5.62 16.76; C167 2.06 6.36 17.93; H168 -0.24 4.96 17.52; H169 0.41 4.05 16.14; H170 1.12 3.83 17.75; H171 2.49 5.68 18.69; H172 2.82 7.09 17.67; H173 1.22 6.89 18.42; C174 4.11 7.96 15.40; N175 3.67 6.61 15.09; C176 4.49 5.58 15.70; H177 3.92 8.28 16.44; H178 5.20 7.99 15.24; H179 3.67 8.67 14.71; H180 4.45 5.57 16.80; H181 4.18 4.59 15.34; H182 5.53 5.74 15.39"}, "notes_on_the_results": {"doubts": ["The products apart lie below the path's end, so the surface or the molecule has rearranged, and the desorption energy is no plain binding energy."]}, "run_times": ["search for the step's paths with the learned potential PET-MAD and D3(BJ) (182 atoms): 7,643 s on 16 vCPUs (AMD EPYC).", "first guesses at the step's saddles with the learned potential PET-MAD and D3(BJ) (182 atoms): 884 s on 16 vCPUs (AMD EPYC).", "searches for saddles and their ends with a learned potential, and not DFT, 3 runs (182 atoms): 61 to 262 s each on one shared H100.", "turning groups about their bonds, with no energies: 4 s on 4 vCPUs (Intel Xeon).", "relaxations with a learned potential, and not DFT, 2 runs (172 to 182 atoms): 33 to 56 s each on one shared H100.", "checks of the proposed structures with the learned potential PET-MAD and D3(BJ), 2 runs (182 atoms): 101 to 213 s each on 8 vCPUs (AMD EPYC, Intel Xeon).", "r²SCAN+rVV10 relaxation in VASP, with the learned potential PET-MAD choosing the steps, 10 runs (154 to 182 atoms): 389 to 3,176 s each on 32 vCPUs (AMD EPYC, Intel Xeon).", "r²SCAN+rVV10 single point in VASP, after a rough start in RPBE, 16 runs (154 to 182 atoms): 285 to 629 s each on 32 vCPUs (AMD EPYC, Intel Xeon).", "r²SCAN+rVV10 relaxation of a molecule in VASP, with the learned potential PET-MAD choosing the steps, 3 runs (10 to 28 atoms): 125 to 3,229 s each on 8 vCPUs (AMD EPYC, Intel Xeon).", "r²SCAN+rVV10 single point of a molecule in VASP, after a rough start in RPBE, 3 runs (10 to 28 atoms): 109 to 246 s each on 8 vCPUs (AMD EPYC, Intel Xeon).", "r²SCAN+rVV10 search for saddles and their ends in VASP, with the learned potential PET-MAD choosing the steps (182 atoms): 11,412 s on 32 vCPUs (AMD EPYC).", "r²SCAN+rVV10 relaxation in VASP, by a preconditioned L-BFGS, 2 runs (172 to 182 atoms): 1,703 to 2,426 s each on 32 vCPUs (AMD EPYC).", "search for the lowest product with the learned potential PET-MAD and D3(BJ) (182 atoms): 806 s on 16 vCPUs (AMD EPYC).", "relaxations with the learned potential PET-MAD and D3(BJ) (172 atoms): 261 s on 16 vCPUs (Intel Xeon).", "rev-vdW-DF2 single point in VASP, after a rough start in RPBE, 6 runs (154 to 182 atoms): 312 to 451 s each on 16 vCPUs (AMD EPYC, Intel Xeon).", "RPBE single point in VASP, after a rough start in RPBE, 6 runs (154 to 182 atoms): 256 to 492 s each on 16 vCPUs (AMD EPYC, Intel Xeon).", "HSE06-D3(BJ) single point in VASP, after a rough start in RPBE, 6 runs (154 to 182 atoms): 426 to 1,151 s each on 32 vCPUs (AMD EPYC, Intel Xeon).", "rev-vdW-DF2 single point of a molecule in VASP, after a rough start in RPBE, 2 runs (10 to 28 atoms): 59 to 3,756 s each on 8 vCPUs (AMD EPYC).", "RPBE single point of a molecule in VASP, after a rough start in RPBE, 2 runs (10 to 28 atoms): 37 to 2,035 s each on 8 vCPUs (AMD EPYC).", "HSE06-D3(BJ) single point of a molecule in VASP, after a rough start in RPBE, 2 runs (10 to 28 atoms): 42 to 128 s each on 8 vCPUs (AMD EPYC).", "r²SCAN+rVV10 force constants by finite differences in VASP, 5 runs (154 to 182 atoms): 1,995 to 17,943 s each on 32 vCPUs (AMD EPYC, Intel Xeon).", "r²SCAN+rVV10 force constants by finite differences in VASP, 2 runs (10 to 28 atoms): 1,768 to 5,938 s each on 8 vCPUs (AMD EPYC)."]}